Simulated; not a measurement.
{"series": "Sc in conducting borides, oxides and phosphides, on a metal's site", "what_changes": "the host", "about": "These values are gathered from the members' own records, and the series may have further members that aren't given here. A pair of members is compared in the methods that have both. The methods disagree on it if two put it in opposite orders, each by more than any stated margin, and it's otherwise too close to tell if one is within that margin. Signs are counted likewise. A percentage is null where the mean size is within the margin. Agreement between methods doesn't show that they're right.", "quantities": [{"quantity": "the solution energy from the guest's element, with the replaced atom going to its own pure element, in eV", "methods_and_checks": [{"for": ["TiB₂ (Ti site)", "ZrB₂ (Zr site)", "NbB₂ (Nb site)", "MoP (Mo site)", "HfB₂ (Hf site)", "IrO₂ (Ir site)"], "about": "Calculated in the DFT code at 0 K, at r²SCAN's structures, which began from a learned potential's search. The other methods are single points. These solution energies haven't been checked against measurements."}, {"for": ["RuO₂ (Ru site)"], "about": "The other methods are single points. These solution energies haven't been checked against measurements."}], "members": [{"member": "TiB₂ (Ti site)", "note": "Its own record lists a doubt.", "r²SCAN": 0.58, "PBEsol": 0.65, "RPBE": 0.63, "optB86b-vdW": 0.53}, {"member": "ZrB₂ (Zr site)", "note": "Its own record lists a doubt.", "r²SCAN": 0.02, "PBEsol": 0.14, "RPBE": 0.15, "optB86b-vdW": 0.05}, {"member": "NbB₂ (Nb site)", "note": "Its own record lists a doubt.", "r²SCAN": -1.49, "PBEsol": -1.36, "RPBE": -1.24, "optB86b-vdW": -1.49}, {"member": "MoP (Mo site)", "r²SCAN": -0.67, "PBEsol": -0.53, "RPBE": -0.52, "optB86b-vdW": -0.7}, {"member": "RuO₂ (Ru site)"}, {"member": "HfB₂ (Hf site)", "note": "Its own record lists a doubt.", "r²SCAN": -0.11, "PBEsol": -0.01, "RPBE": -0.05, "optB86b-vdW": -0.13}, {"member": "IrO₂ (Ir site)", "r²SCAN": -6.73, "PBEsol": -6.5, "RPBE": -6.65, "optB86b-vdW": -6.67}]}, {"quantity": "the migration barrier of the guest and a vacancy as a pair, along the easiest direction, in eV", "methods_and_checks": [{"for": ["TiB₂ (Ti site)", "ZrB₂ (Zr site)", "NbB₂ (Nb site)", "MoP (Mo site)", "HfB₂ (Hf site)", "IrO₂ (Ir site)"], "about": "Calculated in the DFT code at 0 K, at r²SCAN's structures, which began from a learned potential's search. The other methods are single points. In compounds, activation energies were on average 51% off the measured ones, and 9 of 10 were too high. That misses our mark for the values."}, {"for": ["RuO₂ (Ru site)"], "about": "The other methods are single points. In compounds, activation energies were on average 51% off the measured ones, and 9 of 10 were too high. That misses our mark for the values."}], "members": [{"member": "TiB₂ (Ti site)", "note": "Its own record lists a doubt.", "r²SCAN": 6.02, "PBEsol": 6.16, "RPBE": 5.75, "optB86b-vdW": 5.93}, {"member": "ZrB₂ (Zr site)", "note": "Its own record lists a doubt.", "r²SCAN": 5.89, "PBEsol": 6.01, "RPBE": 5.73, "optB86b-vdW": 5.84}, {"member": "NbB₂ (Nb site)", "note": "Its own record lists a doubt.", "r²SCAN": 6.15, "PBEsol": 6.47, "RPBE": 6.01, "optB86b-vdW": 6.13}, {"member": "MoP (Mo site)", "note": "Its own record lists a doubt.", "r²SCAN": 3.98, "PBEsol": 4.13, "RPBE": 3.81, "optB86b-vdW": 3.95}, {"member": "RuO₂ (Ru site)"}, {"member": "HfB₂ (Hf site)", "note": "Its own record lists a doubt.", "r²SCAN": 6.48, "PBEsol": 6.54, "RPBE": 6.2, "optB86b-vdW": 6.35}, {"member": "IrO₂ (Ir site)", "note": "Its own record lists a doubt.", "r²SCAN": 4.49, "PBEsol": 4.37, "RPBE": 3.88, "optB86b-vdW": 4.25}]}, {"quantity": "the activation energy at a fixed concentration of vacancies, in eV", "methods_and_checks": [{"for": ["TiB₂ (Ti site)", "ZrB₂ (Zr site)", "NbB₂ (Nb site)", "MoP (Mo site)", "HfB₂ (Hf site)", "IrO₂ (Ir site)"], "about": "Calculated in the DFT code at 0 K, at r²SCAN's structures, which began from a learned potential's search. The other methods are single points. In compounds, activation energies were on average 51% off the measured ones, and 9 of 10 were too high. That misses our mark for the values."}, {"for": ["RuO₂ (Ru site)"], "about": "The other methods are single points. In compounds, activation energies were on average 51% off the measured ones, and 9 of 10 were too high. That misses our mark for the values."}], "members": [{"member": "TiB₂ (Ti site)", "note": "Its own record lists a doubt.", "r²SCAN": 6.16, "PBEsol": 6.29, "RPBE": 5.86, "optB86b-vdW": 6.05}, {"member": "ZrB₂ (Zr site)", "note": "Its own record lists a doubt.", "r²SCAN": 6.08, "PBEsol": 6.2, "RPBE": 5.9, "optB86b-vdW": 6.02}, {"member": "NbB₂ (Nb site)", "note": "Its own record lists a doubt.", "r²SCAN": 6.13, "PBEsol": 6.45, "RPBE": 6.0, "optB86b-vdW": 6.12}, {"member": "MoP (Mo site)", "note": "Its own record lists a doubt.", "r²SCAN": 3.87, "PBEsol": 4.05, "RPBE": 3.7, "optB86b-vdW": 3.87}, {"member": "RuO₂ (Ru site)"}, {"member": "HfB₂ (Hf site)", "note": "Its own record lists a doubt.", "r²SCAN": 6.69, "PBEsol": 6.75, "RPBE": 6.37, "optB86b-vdW": 6.54}, {"member": "IrO₂ (Ir site)", "note": "Its own record lists a doubt.", "r²SCAN": 4.47, "PBEsol": 4.35, "RPBE": 3.86, "optB86b-vdW": 4.24}]}, {"quantity": "the binding energy of the lowest pair of the guest and a vacancy, positive where they attract, in eV", "methods_and_checks": [{"for": ["TiB₂ (Ti site)", "ZrB₂ (Zr site)", "NbB₂ (Nb site)", "MoP (Mo site)", "HfB₂ (Hf site)", "IrO₂ (Ir site)"], "about": "Calculated in the DFT code at 0 K, at r²SCAN's structures, which began from a learned potential's search. The other methods are single points. In compounds, activation energies were on average 51% off the measured ones, and 9 of 10 were too high. That misses our mark for the values."}, {"for": ["RuO₂ (Ru site)"], "about": "The other methods are single points. In compounds, activation energies were on average 51% off the measured ones, and 9 of 10 were too high. That misses our mark for the values."}], "members": [{"member": "TiB₂ (Ti site)", "note": "Its own record lists a doubt.", "r²SCAN": -0.14, "PBEsol": -0.13, "RPBE": -0.11, "optB86b-vdW": -0.12}, {"member": "ZrB₂ (Zr site)", "note": "Its own record lists a doubt.", "r²SCAN": -0.19, "PBEsol": -0.19, "RPBE": -0.17, "optB86b-vdW": -0.18}, {"member": "NbB₂ (Nb site)", "note": "Its own record lists a doubt.", "r²SCAN": 0.02, "PBEsol": 0.02, "RPBE": 0.02, "optB86b-vdW": 0.02}, {"member": "MoP (Mo site)", "note": "Its own record lists a doubt.", "r²SCAN": 0.11, "PBEsol": 0.07, "RPBE": 0.11, "optB86b-vdW": 0.08}, {"member": "RuO₂ (Ru site)"}, {"member": "HfB₂ (Hf site)", "note": "Its own record lists a doubt.", "r²SCAN": -0.2, "PBEsol": -0.2, "RPBE": -0.17, "optB86b-vdW": -0.19}, {"member": "IrO₂ (Ir site)", "note": "Its own record lists a doubt.", "r²SCAN": 0.02, "PBEsol": 0.02, "RPBE": 0.02, "optB86b-vdW": 0.02}]}]}